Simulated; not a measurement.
{"reaction": "Co(CO)2(NO)(NH3) → Co(CO)2(NO) + NH3", "what": "Loss of NH3 from amminedicarbonyl(nitrosyl)cobalt as a neutral molecule, in the gas", "ligands": {"CO": "carbonyl", "NO": "nitrosyl", "NH3": "ammine"}, "about": "Each species is calculated as one uncharged molecule in vacuum, in its lowest form found, whatever its form in a real solid, liquid or vapour. Molecules are chosen to fill series, and some have never been made.", "series": ["Loss of L from Co(CO)2(NO)L as a neutral molecule, in the gas"], "method": {"program": "The DFT code, in Gaussian basis sets, with all electrons and scalar relativity (X2C).", "structures": "Shapes, conformers and spins were searched with the learned potential OrbMol-v2. The lowest few of each spin were then relaxed in PBE0-D3(BJ), which also gave the harmonic vibrations. That used x2c-TZVPPall on C and H, and the energies' basis on other atoms.", "energies": "Single points on those structures, each with a search for lower electronic states, in x2c-TZVPPall (quadruple zeta from K on) with added diffuse functions, and with no counterpoise correction. Open shells are unrestricted, and so is a singlet where that lowers it. Each species has the spin that is lowest in ωB97M-V, which is the main method. ωB97M(2) is a double hybrid. Its second-order term can fail badly for a partly filled d shell, above all in the first row.", "thermal_terms": "An ideal gas at 1 bar, of rigid rotors with PBE0-D3(BJ)'s unscaled harmonic vibrations. The entropy of modes under about 100 cm⁻¹ is damped by Grimme's formula. Only one conformer counts, so entropies and free energies of floppy molecules are rough. All the methods share these terms, and the spin–orbit shift.", "charges_and_bond_orders": "Intrinsic charges and spin populations come from the DFT code's own form of intrinsic atomic orbitals, and bond orders are Wiberg–Mayer indices in similar orbitals.", "spin_orbit_coupling": "Only degenerate radicals' first-order lowering is counted, from their PBE0 orbitals, or for a free atom from the DFT code's built-in PBE atom."}, "check_against_measurements": "On 25 measured binding enthalpies of neutral ligands (mostly CO on transition metals, and amines and ethers on group 13), ωB97M-V is off by a mean of 13 kJ/mol (12%), and misses the marks that were set beforehand. Its changes between like molecules are 52% off, and 23 of the 27 clear ones have the right sign. The other methods' mean errors are PBE0-D3(BJ) 14% (a miss), r²SCAN-D4 17% (a miss), ωB97M(2) 27% (a miss), CCSD(T) 9.9% on 18. CCSD(T)'s leaves out 2 cases with a free Cu atom or opposed spins, withheld by a rule made after this check showed that such values can be far off.", "check_of_the_search": "Of 139 random reactions that were searched again, with 2.5 times the effort and other random starts, 0 of 263 species and 2 of 32 saddles came out over 4 kJ/mol lower. The largest fall in a barrier was 41 kJ/mol (13%). The reaction enthalpies moved by a mean of 0.1 kJ/mol (0.04%). That leaves out 1 whose repeat hadn't ended.", "doubts": ["Some of these results are doubtful; see the notes after them."], "products_less_reactants": {"enthalpy_at_298_K_kJ_per_mol": {"ωB97M-V": 89.8, "PBE0-D3(BJ)": 95.8, "r²SCAN-D4": 112.3, "ωB97M(2)": 127.5}, "agreement": "The 4 values agree on its sign. They span 38 kJ/mol, or 42% of ωB97M-V's.", "no_value": {"CCSD(T)": "A species has opposed spins, which this run wasn't set up to hold."}, "its_parts_kJ_per_mol": {"ωB97M-V electronic energy": 99.3, "spin–orbit shift": 0.0, "PBE0-D3(BJ) zero-point energy": -12.2, "heating to 298 K": 2.8}, "PBE0-D3(BJ)_entropy_at_298_K_J_per_mol_K": 143, "ωB97M-V_Gibbs_energy_at_1_bar_kJ_per_mol": {"298 K": 47, "500 K": 17, "700 K": -12}, "D3(BJ)_dispersion's_part_of_PBE0's_value_kJ_per_mol": 8.1}, "the_broken_bond_in_PBE0-D3(BJ)": {"ligand": "NH3", "distances_Å": {"Co–N": 2.096}, "bond_order": 0.23, "relaxed_force_constant_N_per_m": 99, "ligand's_intrinsic_charge_e": 0.15, "ligand's_Bader_charge_e": 0.13, "electronic_energy_to_part_the_unrelaxed_fragments_kJ_per_mol": 112, "their_relaxation_afterwards_kJ_per_mol": {"the rest": -7, "the ligand": 0}}, "ceilings_on_the_rate": {"method": "A rough ceiling, as no path was searched: the equilibrium constant, times the rate at which the two products would rejoin if every collision of hard spheres 5 Å across did so, and at most kT/h. A barrier to rejoining, a change of spin or the need to line up makes the real rate lower, perhaps by powers of ten. It's the forward rate alone, in the high-pressure limit, so a small molecule at a reactor's pressure can be far slower, and a surface far faster. The rates aren't checked against measurements, and an error of 10 kJ/mol changes one 8-fold at 300 °C. The methods share their entropies, whose error can be tenfold too, and isn't in the spread.", "200 °C": {"log10_of_the_rate_per_s": {"ωB97M-V": 7.6, "PBE0-D3(BJ)": 7.0, "r²SCAN-D4": 5.2, "ωB97M(2)": 3.5}, "spread_across_methods_in_powers_of_ten": 4.2, "in_ωB97M-V": {"set_by": "the products' parting", "ΔH_kJ_per_mol": 88, "log10_of_the_prefactor_of_exp(−ΔH/RT)_per_s": 17.4}}, "300 °C": {"log10_of_the_rate_per_s": {"ωB97M-V": 9.4, "PBE0-D3(BJ)": 8.8, "r²SCAN-D4": 7.3, "ωB97M(2)": 5.9}, "spread_across_methods_in_powers_of_ten": 3.4, "in_ωB97M-V": {"set_by": "the products' parting", "ΔH_kJ_per_mol": 87, "log10_of_the_prefactor_of_exp(−ΔH/RT)_per_s": 17.3}}, "400 °C": {"log10_of_the_rate_per_s": {"ωB97M-V": 10.5, "PBE0-D3(BJ)": 10.1, "r²SCAN-D4": 8.8, "ωB97M(2)": 7.6}, "spread_across_methods_in_powers_of_ten": 2.9, "in_ωB97M-V": {"set_by": "the products' parting", "ΔH_kJ_per_mol": 86, "log10_of_the_prefactor_of_exp(−ΔH/RT)_per_s": 17.2}}}, "species": [{"species": "Co(CO)2(NO)(NH3)", "name": "amminedicarbonyl(nitrosyl)cobalt", "formula": "C2H3CoN2O3", "spin": "singlet", "⟨S²⟩_in_ωB97M-V": 0.968, "starts_relaxed": {"by the learned potential": 16, "by DFT, until clearly higher": 1}, "in_PBE0-D3(BJ)": {"bonds_to_the_centre": [{"ligand": "CO", "count": 2, "distances_Å": {"Co–C": 1.796}, "bond_order": 0.77, "relaxed_force_constant_N_per_m": 237, "ligand's_intrinsic_charge_e": -0.23}, {"ligand": "NO", "count": 1, "distances_Å": {"Co–N": 1.685}, "bond_order": 0.92, "relaxed_force_constant_N_per_m": 292, "ligand's_intrinsic_charge_e": -0.41}, {"ligand": "NH3", "count": 1, "distances_Å": {"Co–N": 2.096}, "bond_order": 0.23, "relaxed_force_constant_N_per_m": 99, "ligand's_intrinsic_charge_e": 0.15}], "angles_degrees": {"C–Co–C": [102], "C–Co–N": [102, 118, 119], "N–Co–N": [111]}, "centre's_charge_e": {"intrinsic": 0.73, "Bader": 0.78}, "centre's_intrinsic_spin_population": 1.29, "dipole_moment_D": 5.36, "highest_filled_level_eV": -5.91, "orbital_gap_eV": 4.35, "zero_point_energy_kJ_per_mol": 163.9, "entropy_at_298_K_J_per_mol_K": 420, "strongest_harmonic_infrared_bands_[cm⁻¹,km/mol]": [[1198, 122], [1853, 1057], [2083, 1216], [2138, 553], [3630, 62]], "atoms_Å": "Co 0.000 0.000 0.000; C -1.373 -0.667 -0.947; O -2.279 -1.122 -1.467; C 0.960 -1.478 0.348; O 1.504 -2.438 0.632; N -0.340 1.055 1.269; O -0.623 1.720 2.186; N 1.148 0.941 -1.479; H 0.657 1.745 -1.849; H 2.022 1.274 -1.090; H 1.374 0.339 -2.260"}}, {"species": "Co(CO)2(NO)", "name": "dicarbonyl(nitrosyl)cobalt", "formula": "C2CoNO3", "spin": "singlet", "⟨S²⟩_in_ωB97M-V": 1.048, "starts_relaxed": {"by the learned potential": 16, "by DFT, until clearly higher": 6}, "in_PBE0-D3(BJ)": {"bonds_to_the_centre": [{"ligand": "CO", "count": 2, "distances_Å": {"Co–C": 1.808}, "bond_order": 0.74, "relaxed_force_constant_N_per_m": 226, "ligand's_intrinsic_charge_e": -0.16}, {"ligand": "NO", "count": 1, "distances_Å": {"Co–N": 1.682}, "bond_order": 0.94, "relaxed_force_constant_N_per_m": 304, "ligand's_intrinsic_charge_e": -0.35}], "angles_degrees": {"C–Co–C": [108], "C–Co–N": [121]}, "centre's_charge_e": {"intrinsic": 0.67, "Bader": 0.75}, "centre's_intrinsic_spin_population": 1.34, "dipole_moment_D": 1.57, "highest_filled_level_eV": -6.55, "orbital_gap_eV": 3.68, "zero_point_energy_kJ_per_mol": 61.1, "entropy_at_298_K_J_per_mol_K": 370, "strongest_harmonic_infrared_bands_[cm⁻¹,km/mol]": [[396, 42], [469, 74], [1877, 1024], [2114, 1407], [2177, 461]], "atoms_Å": "Co 0.000 0.000 0.000; C -0.309 1.130 -1.377; O -0.464 1.918 -2.178; C 1.664 -0.680 -0.195; O 2.744 -1.023 -0.256; N -0.623 0.320 1.529; O -0.992 0.613 2.592"}}, {"species": "NH3", "name": "ammonia", "formula": "H3N", "smiles": "N", "spin": "singlet"}], "notes_on_the_results": {"doubts": ["In ωB97M-V, Co(CO)2(NO)(NH3) is a mixture of spins (⟨S²⟩ is 0.97, against 0.00 for a pure singlet), and its energy isn't corrected for that.", "The DFT code warned of Co(CO)2(NO)(NH3) in r²SCAN-D4 (changed spin), so that method's value is less sure.", "In ωB97M-V, Co(CO)2(NO) is a mixture of spins (⟨S²⟩ is 1.05, against 0.00 for a pure singlet), and its energy isn't corrected for that.", "The DFT code warned of Co(CO)2(NO) in r²SCAN-D4 (changed spin), so that method's value is less sure."]}, "run_times": ["search over shapes, conformers and spins, with the learned potential OrbMol-v2, 3 runs (4 to 11 atoms): 11 to 53 s each on 4 vCPUs (AMD EPYC).", "PBE0-D3(BJ) relaxations and vibrations, in the DFT code, 3 runs (4 to 11 atoms): 7 to 2,019 s each on 4 vCPUs (AMD EPYC).", "single points in four functionals, with PBE0's charges and bond orders, in the DFT code, 3 runs (4 to 11 atoms): 15 to 366 s each on 4 vCPUs (AMD EPYC).", "CCSD(T) in a triple-zeta basis, and MP2 in a quadruple-zeta one, in the DFT code, 2 runs (11 atoms): 422 to 709 s each on 16 vCPUs (AMD EPYC, Intel Xeon).", "CCSD(T) in a triple-zeta basis, and MP2 in a quadruple-zeta one, in the DFT code, 2 runs (7 atoms): 243 to 324 s each on 8 vCPUs (AMD EPYC).", "CCSD(T) in a triple-zeta basis, and MP2 in a quadruple-zeta one, in the DFT code (4 atoms): 3 s on 4 vCPUs (AMD EPYC).", "PBE0-D3(BJ) single points of the two unrelaxed fragments, in the DFT code (7 atoms): 43 s on 4 vCPUs (AMD EPYC)."]}